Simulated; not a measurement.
{"title": "Diffusion of O through Ni₂Si, as an interstitial", "series": ["Light impurities in Ni₂Si, between the sites", "O in silicides, between the sites"], "method": "Plane-wave PAW DFT in VASP 6.6.1, in a neutral periodic cell of the ideal crystal, of fixed size, with no spin–orbit coupling. The supercells have no spin, though PBEsol tested the guest's main structures for a moment. The learned potentials PET-MAD-S 1.6 and PET-OMAD-S 1.0 proposed structures and shaped the optimiser's steps, and give none of the values. r²SCAN relaxed them with quicker settings: a coarse 2×2×2 k-mesh, a smearing of 0.2 eV, a cutoff of 400 eV, and softer PAW datasets, some with fewer semicore shells. Those also gave the guest's force constants, by central differences with the host held still. Its final energies are single points at 500 eV, with the recommended or harder datasets, on a 6×6×5 mesh in the coarse mesh's density (Harris's energy), extrapolated from a smearing of 0.1 eV to none. For those each structure was given any symmetry that it had within 0.1 Å, and stretched to those datasets' lattice, which was relaxed at 800 eV. r²SCAN+rVV10, PBEsol and RPBE gave single points at those structures on the coarse mesh, stretched to each one's own lattice (for r²SCAN+rVV10 only to first order, by the pressure), and take r²SCAN's correction for the mesh and its force constants. Each relaxed its own gases and elements.", "search": "Between them the potentials found 21 forms and tried 137 paths. r²SCAN's runs on those that could matter numbered 34 for single points, 1 for relaxations and 3 for searches for saddles. Each new saddle that converged was followed down to its ends. Twenty random cases were searched again, harder and from another seed but with the same potentials. They gave no path that was over 0.02 eV (1%) lower. The guest may push out a host atom that stays near, but the crystal has no other defect. In a real film, grain boundaries are often much faster than the lattice.", "definitions": "A migration barrier is the highest saddle of the lowest path found on which the guest can travel without end in those directions, over its lowest form. Directions are on the conventional cell's three axes. The diffusivity is a lone interstitial's, from harmonic transition-state theory for each hop found, summed over the crystal's network of them. It counts only the guest's own vibrations, and leaves out the host's, tunnelling, recrossing, expansion, melting and changes of phase. The theory fails where a barrier is under a few kT, and an error of 0.1 eV is 0.75 decades at 400 °C. The activation energy and D₀ are those of the tangent to ln D against 1/kT. The permeability is the interstitials' steady flux times a film's thickness, with 1 bar of each named gas on one side and no guest on the other. It assumes a dilute solution, surfaces in equilibrium with the gases, and that no compound of the guest forms, so under a reactive gas it's only a coefficient, to be scaled down to the guest's real activity. A relaxation volume is the defect's swelling of the crystal at a fixed shape: the rise in the cell's pressure times its volume, over the bulk modulus for an even scaling of the perfect crystal. A free crystal's can differ much where the crystal is anisotropic or its atoms shift under pressure, and a small one even in sign. The strain energy is roughly what the even swelling would release, and hasn't been taken off.", "known_errors": "The main method was set against measurements of B, C, N or O in compounds: 1 of its activation energies was off by 8% (0.17 eV too high). That had too few cases for a verdict. Any other quantity here is unchecked. In tests, a still finer mesh moved barriers by up to 0.04 eV (3%) in eight cases, harder datasets at 600 eV by up to 0.01 eV (1%) in six, and a self-consistent density by as much in five. The fine mesh's own correction can be 0.2 eV (about 10%), so the path that the coarse one chose may not be quite the lowest. The cell's size wasn't tested. Relaxation volumes come from the coarse mesh, and were up to 12% off for five interstitials, and probably about 20% for copper's vacancy, though one doubtful test gave 50%. A hop that seemed to lie well under the highest had only one single point, which can miss its top.", "host": {"name": "Ni₂Si", "structure": "Co₂Si type", "space_group": "Pnma (62)", "r²SCAN lattice constants, Å": [4.942, 3.697, 7.008], "r²SCAN bulk modulus, under a uniform stretch with no relaxation, GPa": 226, "supercell": "96 sites, about 10 Å or more from their images", "formation energy, eV per atom": {"r²SCAN": -0.54, "r²SCAN+rVV10": -0.55, "PBEsol": -0.63, "RPBE": -0.52}, "r²SCAN mean Bader charges, e": {"Ni": -0.29, "Si": 0.57}}, "traps": "In r²SCAN, the Ni vacancy binds this guest by 1.12 eV. In r²SCAN, the Si vacancy binds this guest by 0.75 eV. Such traps lower the effective diffusivity, but not the steady permeation by interstitials.", "values": {"migration barrier along [0 1 0], eV": {"static": {"r²SCAN": 1.05, "r²SCAN+rVV10": 1.07, "PBEsol": 0.98, "RPBE": 0.8}, "with zero-point energies": {"r²SCAN": 1.05, "r²SCAN+rVV10": 1.07, "PBEsol": 0.98, "RPBE": 0.8}}, "migration barrier within the (0 0 1) plane, eV": {"static": {"r²SCAN": 1.3, "r²SCAN+rVV10": 1.34, "PBEsol": 1.25, "RPBE": 1.07}, "with zero-point energies": {"r²SCAN": 1.3, "r²SCAN+rVV10": 1.34, "PBEsol": 1.26, "RPBE": 1.07}}, "migration barrier in all three dimensions, eV": {"static": {"r²SCAN": 1.34, "r²SCAN+rVV10": 1.37, "PBEsol": 1.25, "RPBE": 1.07}, "with zero-point energies": {"r²SCAN": 1.34, "r²SCAN+rVV10": 1.37, "PBEsol": 1.26, "RPBE": 1.07}}, "agreement": "r²SCAN, r²SCAN+rVV10, PBEsol and RPBE put the lowest static barrier from 0.80 to 1.07 eV, a spread of 26% of r²SCAN's value.", "diffusivity in the fastest direction": {"direction, in r²SCAN at 400 °C": "along [0 1 0]", "log₁₀ D, with D in m²/s": {"100 °C": {"r²SCAN": -21.1, "r²SCAN+rVV10": -21.4, "PBEsol": -20.2, "RPBE": -17.8}, "400 °C": {"r²SCAN": -14.8, "r²SCAN+rVV10": -14.9, "PBEsol": -14.2, "RPBE": -12.9}, "800 °C": {"r²SCAN": -11.8, "r²SCAN+rVV10": -11.9, "PBEsol": -11.5, "RPBE": -10.7}}, "activation energy at 400 °C, eV": {"r²SCAN": 1.05, "r²SCAN+rVV10": 1.07, "PBEsol": 0.98, "RPBE": 0.81}, "log₁₀ D₀ at 400 °C, with D₀ in m²/s": {"r²SCAN": -6.9, "r²SCAN+rVV10": -6.9, "PBEsol": -6.9, "RPBE": -6.9}}, "diffusivity in the slowest direction": {"direction, in r²SCAN at 400 °C": "along [0 0 1]", "log₁₀ D, with D in m²/s": {"100 °C": {"r²SCAN": -24.9, "r²SCAN+rVV10": -25.2, "PBEsol": -23.7, "RPBE": -21.2}, "400 °C": {"r²SCAN": -16.8, "r²SCAN+rVV10": -17.0, "PBEsol": -16.2, "RPBE": -14.8}, "800 °C": {"r²SCAN": -13.0, "r²SCAN+rVV10": -13.2, "PBEsol": -12.7, "RPBE": -11.8}}, "activation energy at 400 °C, eV": {"r²SCAN": 1.34, "r²SCAN+rVV10": 1.37, "PBEsol": 1.26, "RPBE": 1.07}, "log₁₀ D₀ at 400 °C, with D₀ in m²/s": {"r²SCAN": -6.7, "r²SCAN+rVV10": -6.7, "PBEsol": -6.7, "RPBE": -6.7}}, "log₁₀ of the permeability in the fastest direction, in atoms m⁻¹ s⁻¹": {"under O₂": {"100 °C": {"r²SCAN": 1.9, "r²SCAN+rVV10": 2.8, "PBEsol": 2.5, "RPBE": 0.1}, "400 °C": {"r²SCAN": 8.8, "r²SCAN+rVV10": 9.2, "PBEsol": 9.1, "RPBE": 7.8}, "800 °C": {"r²SCAN": 12.0, "r²SCAN+rVV10": 12.3, "PBEsol": 12.2, "RPBE": 11.4}}, "under H₂O and H₂": {"100 °C": {"r²SCAN": -26.4, "r²SCAN+rVV10": -25.5, "PBEsol": -27.8, "RPBE": -26.7}, "400 °C": {"r²SCAN": -5.8, "r²SCAN+rVV10": -5.3, "PBEsol": -6.5, "RPBE": -5.9}, "800 °C": {"r²SCAN": 4.0, "r²SCAN+rVV10": 4.3, "PBEsol": 3.5, "RPBE": 3.9}}}}, "the lowest form, in r²SCAN": {"form": "The guest lies 1.6 Å from the nearest site, which is one of Si.", "guest's nearest atoms' distances, Å": {"Si": [1.75, 1.75], "Ni": [2.05, 2.05, 2.17, 2.17]}, "guest's Bader charge, e": -1.57, "guest's Bader volume, Å³": 9.0, "quanta of the guest's vibrations, meV": [22, 44, 73], "relaxation volume, Å³": 8.8, "strain energy of the fixed cell, eV": 0.05, "atoms around the guest (x y z from it, Å)": "Si -1.17 -0.94 -0.90; Si 1.17 0.94 0.90; Ni -0.24 -1.08 1.72; Ni 0.24 1.08 -1.72; Ni -1.88 0.98 0.49; Ni 1.88 -0.98 -0.49; Si -1.07 2.75 -0.79; Si 1.07 -2.75 0.79; Ni -0.23 2.73 1.45; Ni 0.23 -2.73 -1.45; Ni -2.25 0.90 -2.06; Ni 2.25 -0.90 2.06; Ni -1.61 -2.75 0.42; Ni 1.61 2.75 -0.42; Si -1.46 0.93 2.74; Si 1.46 -0.93 -2.74; Ni -0.81 -0.92 -3.10; Ni 0.81 0.92 3.10"}, "the highest saddle for travel along [0 1 0], in r²SCAN": {"on a hop in which": "the guest moves 1.85 Å", "form": "The guest lies 1.21 Å from the nearest site, which is one of Si.", "guest's nearest atoms' distances, Å": {"Si": [1.65], "Ni": [1.92, 1.96]}, "guest's Bader charge, e": -1.38, "guest's Bader volume, Å³": 8.8, "quanta of the guest's vibrations across the path, meV": [52, 86], "relaxation volume, Å³": 10.7, "strain energy of the fixed cell, eV": 0.08, "atoms around the guest (x y z from it, Å)": "Si 1.40 0.00 0.87; Ni 0.25 0.00 -1.91; Ni -1.94 0.00 0.30; Ni -0.25 1.94 1.28; Ni -0.25 -1.94 1.28; Si -1.18 1.85 -1.06; Si -1.18 -1.85 -1.06; Ni 1.77 1.85 -0.62; Ni 1.77 -1.85 -0.62; Si -1.49 0.00 2.56; Ni 0.79 0.00 2.98; Ni -2.25 0.00 -2.25; Ni 3.47 0.00 0.21; Ni 2.25 -1.86 1.93; Ni 2.25 1.86 1.93"}, "the highest saddle for travel within the (0 0 1) plane, in r²SCAN": {"on a hop in which": "the guest moves 1.69 Å", "form": "The guest lies 1.25 Å from the nearest site, which is one of Si.", "guest's nearest atoms' distances, Å": {"Si": [1.65], "Ni": [1.86, 1.92]}, "guest's Bader charge, e": -1.39, "guest's Bader volume, Å³": 8.8, "quanta of the guest's vibrations across the path, meV": [62, 84], "relaxation volume, Å³": 12.0, "strain energy of the fixed cell, eV": 0.1, "atoms around the guest (x y z from it, Å)": "Si -0.73 -0.55 1.37; Ni -0.92 -0.56 -1.52; Ni 0.87 1.71 -0.20; Si 2.13 -0.42 -0.82; Ni -1.77 1.55 0.44; Ni 1.87 -0.46 1.49; Ni 0.75 -2.32 -0.27; Ni 0.10 1.43 2.32; Si -0.12 1.42 -2.47; Ni -1.75 -2.36 0.42; Si -3.04 -0.45 -0.84; Ni 0.16 -2.33 2.30; Ni 1.17 -0.43 -3.05; Si -0.11 -2.34 -2.52; Ni -3.08 -0.43 1.46; Ni -2.41 1.43 -2.05; Si -0.41 3.29 1.05"}, "the highest saddle for travel in all three dimensions, in r²SCAN": {"on a hop in which": "the guest moves 1.9 Å", "form": "The guest lies 1.31 Å from the nearest site, which is one of Si.", "guest's nearest atoms' distances, Å": {"Si": [1.64], "Ni": [1.87, 1.91]}, "guest's Bader charge, e": -1.38, "guest's Bader volume, Å³": 8.7, "quanta of the guest's vibrations across the path, meV": [53, 90], "relaxation volume, Å³": 11.2, "strain energy of the fixed cell, eV": 0.09, "atoms around the guest (x y z from it, Å)": "Si 1.58 -0.45 -0.01; Ni -1.73 -0.49 -0.53; Ni 0.00 1.82 0.61; Si -1.35 -0.42 1.87; Ni -0.02 -2.36 0.53; Ni 0.41 -0.37 -2.44; Si -0.98 1.48 -1.77; Ni 1.05 -0.42 2.27; Ni 1.97 1.46 -1.31; Si -0.87 -2.25 -1.74; Ni 2.46 1.44 1.19; Ni -2.50 1.45 1.15; Ni 1.85 -2.25 -1.31; Ni -0.67 1.43 3.00"}, "path": {"about": "These hops can be repeated without end, with any steps between forms that differ by under 0.35 Å, which are taken to have no barrier and aren't listed. Energies here are r²SCAN's with the quicker settings, which can be 0.1 eV or more off, over form A, which is the lowest. A form with no energy wasn't fully relaxed in DFT, and its shape may be a learned potential's.", "forms": {"A": {"energy, eV": 0.0, "form": "The guest lies 1.6 Å from the nearest site, which is one of Si.", "guest's nearest atoms' distances, Å": {"Si": [1.75, 1.75], "Ni": [2.05, 2.05, 2.17, 2.17]}}}, "hops": [{"from": "A", "to": "A", "in which": "the guest moves 1.85 Å", "top, eV": 1.05}]}, "run_times": ["a perfect crystal, relaxed in r²SCAN in VASP, 4 runs (1 to 12 atoms): 64 to 1,853 s each on 32 vCPUs (AMD EPYC, Intel Xeon).", "a perfect crystal, relaxed in PBEsol in VASP, 3 runs (1 to 12 atoms): 35 to 659 s each on 32 vCPUs (AMD EPYC, Intel Xeon).", "a perfect crystal, relaxed in RPBE in VASP, 3 runs (1 to 12 atoms): 33 to 1,436 s each on 32 vCPUs (AMD EPYC, Intel Xeon).", "a perfect crystal, relaxed in r²SCAN+rVV10 in VASP, 3 runs (1 to 12 atoms): 77 to 718 s each on 32 vCPUs (AMD EPYC, Intel Xeon).", "a reference gas, relaxed in r²SCAN in VASP, with its vibrations, 3 runs (2 to 3 atoms): 197 to 478 s each on 16 vCPUs (AMD EPYC).", "a reference gas, relaxed in PBEsol in VASP, with its vibrations, 3 runs (2 to 3 atoms): 195 to 297 s each on 16 vCPUs (AMD EPYC, Intel Xeon).", "a reference gas, relaxed in RPBE in VASP, with its vibrations, 3 runs (2 to 3 atoms): 90 to 297 s each on 16 vCPUs (AMD EPYC, Intel Xeon).", "a reference gas, relaxed in r²SCAN+rVV10 in VASP, with its vibrations, 3 runs (2 to 3 atoms): 550 to 1,077 s each on 16 vCPUs (AMD EPYC).", "single points in r²SCAN and r²SCAN+rVV10 in VASP, with Bader charges by critic2, and r²SCAN's levels on the fine mesh, 5 runs (96 to 97 atoms): 2,427 to 7,696 s each on 32 vCPUs (AMD EPYC, Intel Xeon).", "a PBEsol single point in VASP, on the coarse mesh, 5 runs (96 to 97 atoms): 372 to 691 s each on 16 vCPUs (AMD EPYC, Intel Xeon).", "a RPBE single point in VASP, on the coarse mesh, 5 runs (96 to 97 atoms): 427 to 708 s each on 16 vCPUs (AMD EPYC, Intel Xeon).", "a search for forms and paths with the learned potential PET-MAD-S 1.6, which only proposes structures (97 atoms): 1,026 s on 8 vCPUs (AMD EPYC).", "a search for forms and paths with the learned potential PET-OMAD-S 1.0, which only proposes structures (97 atoms): 661 s on 8 vCPUs (AMD EPYC).", "the choice of the next runs, with any further paths from the learned potential PET-MAD-S 1.6, 5 runs: 1 to 3 s each on 4 vCPUs (AMD EPYC, Intel Xeon).", "a r²SCAN single point in VASP, to screen a proposed structure, 34 runs (97 atoms): 391 to 1,139 s each on 16 vCPUs (AMD EPYC, Intel Xeon).", "a r²SCAN relaxation in VASP, with the guest's force constants (97 atoms): 2,150 s on 32 vCPUs (AMD EPYC).", "a r²SCAN search for a saddle in VASP, with the guest's force constants and a descent to its ends, 3 runs (97 atoms): 2,882 to 6,553 s each on 32 vCPUs (AMD EPYC).", "PBEsol single points in VASP, with and without spin, 2 runs (97 atoms): 1,268 to 1,284 s each on 16 vCPUs (AMD EPYC, Intel Xeon)."]}